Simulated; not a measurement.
{"formula": "MgPtAs", "space_group": "F-43m", "property": "plasma frequency and Fermi velocity", "method": {"name": "r²SCAN", "program": "The DFT code and BoltzTraP2 26.3.1", "known_error": "In our tests on 28 metals, its plasma frequencies missed the measured ones by 13% in the median and were mostly too high, most of all in the magnets Fe and FeSn, at 1.7 and 2.6 times the measured."}, "notes": ["BoltzTraP2 interpolated the bands from 120 irreducible k-points. The sums over the Fermi surface are at 300 K, without spin–orbit coupling. The plasma frequency is Drude's, unscreened. All electrons are taken to have one mean free path λ, which isn't calculated. Correlations that make electrons heavier are left out."], "values": {"plasma_frequency_eV": 6.04, "rms_fermi_velocity_1e5_m_per_s": 7.8, "resistivity_times_mean_free_path_1e-16_ohm_m2": 11.2}, "structure": {"cell": {"a": 6.06}, "sites": [["Mg", "4a", 0, 0, 0], ["Pt", "4c", 0.25, 0.25, 0.25], ["As", "4b", 0.5, 0.5, 0.5]], "relaxed_in": "r²SCAN", "starting_structure": "a calculated one from the Alexandria database"}, "ground_state": {"method": "r²SCAN", "program": "dft", "energy_above_hull_meV_per_atom": 95, "magnetic_order": "none"}, "notes_on_the_results": {"notes": ["On their own k-mesh, these sums have 0.42 states per eV and atom at the Fermi level."]}, "run_times": {"this_property": ["r²SCAN single point with band energies, 3 runs (3 atoms, 9×9×9 k-mesh): from 5 s (bands at 56 k-points) to 18 s (bands at 320 k-points) on 4 vCPUs (Intel Xeon), summing to 29 s.", "BoltzTraP2, band interpolation and Boltzmann transport, 2 runs (3 atoms, 3 bands): 8 s (56 irreducible k-points) and 8 s (120 irreducible k-points) on 4 vCPUs (AMD EPYC).", "Together these used 3.0 vCPU-minutes."]}}